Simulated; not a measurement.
{"formula": "RbNiCr2O8", "space_group": "P-3", "property": "effective masses", "method": {"name": "r²SCAN+U without spin–orbit coupling or phonons, as the bare bands' conductivity masses, averaged over each edge's carriers at 300 K", "program": "The DFT code and BoltzTraP2 26.3.1"}, "notes": ["A carrier's mass is the harmonic mean over directions.", "The distance to the next band is the least at one k-point, among the states within 0.1 eV of the edge.", "The masses are averaged over magnetic domains.", "A density-of-states mass is that of one band with both spins which would hold as many carriers.", "The moments are held in their order, which a real crystal may have lost at 300 K. Another order, even of nearly the same energy, can halve or double a heavy mass.", "Values are capped at 50 mₑ. A heavier mass is only rough, and the interpolation's noise can make it far too light.", "These masses can depend strongly on the U, and with the same U two codes differed by a quarter in one of our tests. Real carriers in such a crystal may hop as small polarons, which are left out.", "Coordinates of k are in the reciprocal axes of the conventional cell.", "The remaining notes are on the crystal's structure and ground state.", "In our tests on oxides, the gap in r²SCAN with a U missed measured ones by 0.5 eV on average, and was about as often too wide as too narrow.", "r²SCAN+U can choose the wrong magnetic order, or give one to a crystal that really has none."], "caution": "Some of these results are doubtful; see the notes after them.", "values": {"electron_mass_mₑ": 9.9, "electron_masses_by_direction_mₑ": {"in the ab plane": 6.7, "along c": "over 50"}, "electron_density_of_states_mass_mₑ": 9.9, "effective_density_of_conduction_states_at_300_K_per_cm3": 7.8e+20, "conduction_bottom_at": "near k = (0.31, −0.18, 0.3)", "distance_to_the_next_conduction_band_of_its_spin_eV": 1.89, "distance_to_the_conduction_bottom_of_the_other_spin_eV": 1.37, "hole_mass_mₑ": 3.3, "hole_masses_by_direction_mₑ": {"in the ab plane": 2.4, "along c": 14}, "hole_density_of_states_mass_mₑ": 4.5, "effective_density_of_valence_states_at_300_K_per_cm3": 2.4e+20, "valence_top_at": "A", "distance_to_the_next_valence_band_of_its_spin_eV": 0.28, "distance_to_the_valence_top_of_the_other_spin_eV": 0.3}, "structure": {"cell": {"a": 5.053, "c": 7.911}, "sites": [["Rb", "1a", 0, 0, 0], ["Ni", "1b", 0, 0, 0.5], ["Cr", "2d", "1/3", "2/3", 0.2921], ["O", "2d", "1/3", "2/3", 0.0892], ["O", "6g", 0.0515, 0.3299, 0.3549]], "relaxed_in": "r²SCAN+U (U = 2.4 eV on Ni and 1 eV on Cr)", "starting_structure": "a calculated one from the Alexandria database"}, "ground_state": {"method": "r²SCAN+U", "program": "dft", "energy_above_hull_meV_per_atom": 72, "magnetic_order": "ferromagnetic", "kind_of_order_is_decided_in_this_method": false}, "notes_on_the_results": {"notes": ["The conduction band comes within 0.02 eV of its bottom at a point near k = (0.18, 0.09, 0.13) too.", "Electrons, whose edge lies at a point near k = (0.31, −0.18, 0.3): 6.69 mₑ in the ab plane and 190 along c, with a harmonic mean of 9.86. Their band comes within 0.02 eV of that edge at a point near k = (0.18, 0.09, 0.13). Their density-of-states mass, that of one band with both spins which would hold as many carriers as all their valleys do, is 9.90 mₑ. At the edge's own wavevector, the next band of its spin lies 2.24 eV higher. Among the states within 0.1 eV of the edge, that vertical distance falls to about 1.89 eV. The other spin's edge lies about 1.37 eV higher.", "The gap of these bands, 0.69 eV, is well under HSE06's, 1.97, but HSE06 can overstate the gaps of such compounds, so either may be the nearer.", "The remaining notes are on the crystal's structure and ground state.", "The magnetic order is undecided, since the lowest states are too close to rank with confidence.", "A distortion to a lower symmetry strains the crystal by up to 2.4% and shifts atoms by up to 0.09 Å, which is averaged out in the structure that is given."], "on_the_method": {"known_error": "We have no test on magnets or on bands as narrow as its electrons' and holes', whose masses depend strongly on the functional and the U, and whose real carriers often hop as small polarons."}}, "run_times": {"this_property": ["r²SCAN+U single point with band energies, 6 runs (12 atoms, 256 k-points, spin-polarised): from 32 s (bands at 320 k-points) to 47 s (bands at 187 k-points) on 16 vCPUs (Intel Xeon), summing to 3.8 min.", "BoltzTraP2, band interpolation and Boltzmann transport (12 atoms, 7 bands, 608 irreducible k-points): 13 s on 4 vCPUs (AMD EPYC).", "Together these used 61 vCPU-minutes."]}}